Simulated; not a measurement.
{"formula": "Mg2NiAg", "space_group": "P4/mmm", "property": "magnetic ground state among collinear orders", "method": {"name": "r²SCAN", "program": "dft", "known_error": "On metals of V to Ni other than oxides and halides in our tests, it told rightly whether a magnet has a net moment or is an antiferromagnet in 82 of 96, made strong magnets' net moments 14% too large on average, and gave moments to 13 of 22 that have no magnetic order. Its competing phases and elements may have used any of our builds. Put on one zero, their energies agreed within 0.13 meV per atom in nine of ten, but about one magnetic run in fifty ended in another state."}, "notes": ["The moments are spins alone, and a site's is that within a sphere whose radius is about 0.4 of its atom's shortest bond.", "Plain r²SCAN's moments in the antiferromagnetic metals that we tested were about right where the measured ones are large, but 1 to 2 μB too high where those are about 2 μB or less. Plain r²SCAN also gives moments, small or large, to many metals that have no magnetic order."], "caution": "Some of these results are doubtful; see the notes after them.", "structure": {"cell": {"a": 3.062, "c": 6.785}, "sites": [["Mg", "2g", 0, 0, 0.2217], ["Ni", "1c", 0.5, 0.5, 0], ["Ag", "1d", 0.5, 0.5, 0.5]], "relaxed_in": "r²SCAN", "starting_structure": "a calculated one, made by putting other elements into a structure from the Materials Project or the Crystallography Open Database and relaxing it with the learned potential PET-OMat"}, "values": {"magnetic_order": "antiferromagnetic", "kind_of_order_is_decided_in_this_method": false, "net_moment_μB_per_formula_unit": 0.0, "site_moments_μB": {"Ni": [0.36, -0.36]}, "list_of_orders": [{"order": "parallel spins", "energy_meV_per_magnetic_atom": 0}, {"order": "the ground state's order (spins opposed in all of the Ni–Ni pairs at 6.79 Å)", "energy_meV_per_magnetic_atom": 0.7}, {"order": "no moments", "energy_meV_per_magnetic_atom": 7.0}]}, "ground_state": {"method": "r²SCAN", "program": "dft", "energy_above_hull_meV_per_atom": 42}, "notes_on_the_results": {"notes": ["By their coarse meshes of k-points, the list's energies can be several meV off.", "Learned potentials relaxed some other structures of this formula and put them higher, and DFT didn't calculate them, so one may still be lower.", "The magnetic order is undecided, since the lowest states are too close to rank with confidence. The values are for one of them. Spins are parallel out to 6.12 Å, and opposed in all of the Ni–Ni pairs at 6.79 Å and in none at 6.85 Å. The spins form alternating (001) layers, 6.8 Å apart. DFT often gives a metal weak moments that the real one lacks, so this one's may not be real.", "This is the lowest state found from seven collinear starts. The list's distances and energies, per Ni, are from rougher runs with fewer k-points, on the structure relaxed from parallel spins. With the full k-points, and relaxed only where that promised a gain, this state lies 1.3 meV per Ni below parallel spins. Relaxing this order promised next to no gain, so its structure is the one to which the parallel start relaxed."]}}